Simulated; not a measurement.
{"formula": "Y2Ir2In", "space_group": "Immm", "property": "optical response and colour of a metal", "method": {"name": "r²SCAN", "program": "dft", "known_error": "In our tests on 21 metals, its reflectance near 633 nm missed the measured one by 4 percentage points in the median, but by 19 to 28 in copper, TiN and AuAl₂, and in an earlier test by 38 in VN."}, "notes": ["The spectrum is that of independent particles, without local fields or spin–orbit coupling. The free electrons' damping isn't calculated, but taken as 0.1 eV. The transitions between bands are smeared by 0.1 eV, and their lifetimes, which would smooth peaks and dips, are left out.", "A reflectance is a flat surface's at normal incidence, and the colour is that of its mirror reflection in daylight. They and ε are means over polarisations. The film is free-standing and has that mean ε, and the sunlight is AM1.5G. The sphere is far smaller than the wavelength, and a value for a range is a mean over photon energy. The dip is the lowest clear local minimum from 390 to 750 nm, and its place is only rough.", "The lowest plasmon is taken as the first energy at which ε₁ rises through zero with an ε₂ under 2, or under 5 if that zero is sharp. The strongest peak of energy loss can lie far higher. Over 8 eV ε₁ often grazes zero, so the plasmon can be many eV wide, and another zero could have counted. Its energy hasn't been tested against measurement."], "structure": {"cell": {"a": 4.376, "b": 5.892, "c": 8.336}, "sites": [["Y", "4i", 0, 0, 0.2948], ["Ir", "4g", 0, 0.2829, 0], ["In", "2b", 0, 0.5, 0.5]], "relaxed_in": "r²SCAN", "starting_structure": "a calculated one from the Open Quantum Materials Database"}, "values": {"unscreened_plasma_energy_of_free_electrons_eV": 3.78, "least_unscreened_plasma_energy_over_polarisations_eV": 2.99, "polarisation_of_plasmon_and_onset": "along a", "lowest_plasmon_eV": 12.68, "interband_onset_eV": null, "reflectance_percent": {"450 nm": 46, "550 nm": 42, "633 nm": 47, "650 nm": 48}, "permittivity_at_633_nm": {"ε1": 2.7, "ε2": 14}, "dip_in_reflectance": {"wavelength_nm": 520, "reflectance_percent": 40}, "interband_ε2": {"0.5 eV": 50, "0.75 eV": 35, "1 eV": 22, "1.25 eV": 18, "1.5 eV": 19, "2 eV": 14, "3 eV": 17, "5 eV": 6.7}, "colour_CIELAB": {"L*": 72, "a*": 6, "b*": -3, "C*": 7}, "sunlight_absorbed_by_an_opaque_piece_percent": 47, "daylight_through_a_10_nm_film_percent": 33, "width_of_hyperbolic_range_eV": 0.0, "absorption_of_a_small_sphere_in_water_um2_per_um3": {"400 to 700 nm": 14, "700 to 1350 nm": 6.9}, "mean_interband_ε2_from_800_to_2500_nm": 27}, "ground_state": {"method": "r²SCAN", "program": "dft", "energy_above_hull_meV_per_atom": 0, "magnetic_order": "none"}, "notes_on_the_results": {"notes": ["The free electrons' plasma energy is 3.78 eV (4.6 along a, 3.0 along b and 3.5 along c). The plasmon is given for light polarised along a, where the crystal conducts best. That polarisation's ε₁ first rises through zero at 2.25 eV, but with an ε₂ of 9.7 that is too damped to count as a plasmon. The lowest zero that is sharp, or has little loss, is the plasmon at 12.68 eV.", "Up to 8 eV, the mean ε₂ of the transitions between bands has a local peak of 17 at 2.9 eV. For light polarised along a, the ε₂ of the transitions between bands is already over 1 at 0.3 eV, the lowest energy that is looked at, so no onset is given. A clear window, in which it stays under 1 just above the plasmon, is looked for only where the plasmon lies under 5 eV.", "At 633 nm, by axis, ε is −3.1 + 12i along a, 9.3 + 18i along b and 1.8 + 13i along c. Depending on the polarisation, it reflects 51% along a, 47% along b and 44% along c, a contrast of 8 points by the unrounded values.", "Between 0.5 and 5 eV, a small sphere of it in water absorbs with its most prominent peak at 2.24 eV, where its cross-section for each volume is 15 μm² per μm³ and ε is −0.09 + 9.7i for the polarisation that absorbs most. By 5 eV that cross-section has risen further, to 71. The sphere's plasmon needs ε₁ near −3.5 and a small ε₂.", "From 0.60 eV to 2.24 eV, ε₁ is negative for one polarisation and positive for another, and that is the widest of several such stretches. But to count as hyperbolic it has to be larger in size than ε₂ in both, and no such range is 0.05 eV wide. Within that stretch it comes nearest at 1.76 eV, where ε is −6.3 + 14i along a, 7.6 + 17i along b and 2.3 + 16i along c."]}, "run_times": {"this_property": ["r²SCAN single point with independent-particle optics (5 atoms, 576 k-points, 52 empty bands, k·p interpolation between the k-points): 12 min on 4 vCPUs (AMD EPYC)."]}}